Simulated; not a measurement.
{"formula": "SrB4O6F2", "space_group": "P-1", "property": "Seebeck coefficient against doping and temperature", "of": {"carriers": "holes"}, "method": {"name": "Boltzmann equation at a constant relaxation time, on r²SCAN's bands with spin–orbit coupling", "program": "The DFT code and BoltzTraP2 26.3.1", "known_error": "In our only tests with gaps over 1 eV in r²SCAN, on three oxides and TiCoSb, whose gaps reach 2.2 eV, it fell short of all 14 measured coefficients, typically by a third. Our checks add no k-points between the lines that a note describes, so a value can occasionally be off by several times what they show, above all where many bands cross near an edge, as in a supercell."}, "notes": ["Each mass is that of one parabolic band with as many holes and the same conductivity or Seebeck coefficient.", "The values without an axis are for grains of all orientations side by side. In so low a symmetry the axes are the conductivity's principal ones, which are found anew at each doping and temperature.", "While one sign of carrier conducts, the coefficient depends on how the relaxation time changes with energy, and not on its length. The second set of values has scattering in proportion to the density of states, which in doped crystals missed measurements by more, nearly always falling short, and sometimes had the wrong sign.", "Doping only moves the Fermi level in the static crystal's bands, which is crude at 10²¹ per cm³. Phonon drag and polarons are left out, and whether the crystal can be so doped or so heated isn't calculated.", "The remaining notes are on the crystal's structure and ground state.", "The gap in r²SCAN is typically 20 to 30% too narrow, by our tests."], "caution": "Some of these results are doubtful; see the notes after them.", "structure": {"cell": {"a": 6.485, "b": 6.56, "c": 9.236, "alpha": 68.4, "beta": 77.26, "gamma": 60.6}, "sites": [["Sr", "2i", 0.2064, 0.1218, 0.2667], ["B", "2i", 0.1245, 0.2281, 0.7298], ["B", "2i", 0.3178, 0.5959, 0.2801], ["B", "2i", 0.2897, 0.4318, 0.8282], ["B", "2i", 0.3492, 0.8073, 0.6997], ["O", "2i", 0.0837, 0.762, 0.2966], ["O", "2i", 0.1142, 0.4238, 0.7556], ["O", "2i", 0.2243, 0.6831, 0.8093], ["O", "2i", 0.3286, 0.0196, 0.7294], ["O", "2i", 0.3937, 0.3515, 0.3146], ["O", "2i", 0.4688, 0.6987, 0.2307], ["F", "2i", 0.2545, 0.892, 0.5452], ["F", "2i", 0.279, 0.3021, -0.008]], "relaxed_in": "r²SCAN", "starting_structure": "a calculated one from the Open Quantum Materials Database"}, "values": {"net_doping_per_cm3": [1e+18, 1e+19, 1e+20, 1e+21], "seebeck_coefficient_microvolt_per_K": {"300 K": [813, 614, 416, 215], "600 K": [830, 631, 433, 230], "900 K": [846, 648, 449, 248]}, "seebeck_coefficient_with_scattering_by_density_of_states_microvolt_per_K": {"300 K": [818, 620, 422, 229], "600 K": [857, 658, 460, 259], "900 K": [880, 682, 483, 284]}, "seebeck_coefficient_by_axis_microvolt_per_K": {"best conducting": {"300 K": [808, 609, 411, 211], "600 K": [827, 628, 429, 227], "900 K": [842, 644, 445, 244]}, "second": {"300 K": [827, 628, 430, 229], "600 K": [839, 641, 442, 239], "900 K": [858, 660, 461, 260]}, "third": {"300 K": [806, 607, 408, 207], "600 K": [818, 619, 420, 217], "900 K": [827, 628, 430, 227]}}, "conductivity_over_relaxation_time_1e18_per_ohm_m_s": {"300 K": [0.0016, 0.016, 0.16, 1.5], "600 K": [0.0011, 0.011, 0.11, 1.0], "900 K": [0.00083, 0.0083, 0.083, 0.79]}, "conductivity_over_relaxation_time_by_axis_1e18_per_ohm_m_s": {"best conducting": {"300 K": [0.0031, 0.031, 0.3, 2.9], "600 K": [0.002, 0.02, 0.2, 1.9], "900 K": [0.0016, 0.016, 0.15, 1.5]}, "second": {"300 K": [0.0013, 0.013, 0.13, 1.3], "600 K": [0.00097, 0.0097, 0.096, 0.93], "900 K": [0.00079, 0.0079, 0.079, 0.76]}, "third": {"300 K": [0.00035, 0.0035, 0.034, 0.33], "600 K": [0.00022, 0.0022, 0.022, 0.2], "900 K": [0.00016, 0.0016, 0.016, 0.15]}}, "fermi_level_below_the_valence_band_top_eV": {"300 K": [-0.2, -0.14, -0.08, -0.01], "600 K": [-0.43, -0.31, -0.19, -0.07], "900 K": [-0.67, -0.5, -0.32, -0.13]}, "conductivity_mass_in_electron_masses": {"300 K": [18, 18, 18, 19], "600 K": [26, 26, 26, 28], "900 K": [34, 34, 34, 36]}, "seebeck_mass_in_electron_masses": {"300 K": [12, 12, 12, 11], "600 K": [6.8, 6.8, 6.7, 6.2], "900 K": [5.1, 5.1, 5.1, 4.8]}, "highest_power_factor_over_relaxation_time_1e10_W_per_m_K2_s": {"300 K": 6.9, "600 K": 5.4, "900 K": 4.9}, "doping_at_that_power_factor_per_cm3": {"300 K": 1e+21, "600 K": 1e+21, "900 K": 1e+21}, "seebeck_coefficient_at_that_power_factor_microvolt_per_K": {"300 K": 215, "600 K": 230, "900 K": 248}, "gap_of_these_bands_eV": 6.56}, "ground_state": {"method": "r²SCAN", "program": "dft", "energy_above_hull_meV_per_atom": 4, "magnetic_order": "none"}, "notes_on_the_results": {"notes": ["The holes are so heavy that they may hop rather than move in bands, which the calculation assumes.", "The bands have a gap of 6.56 eV, against a gap of 6.56 eV without spin–orbit coupling.", "Within 0.3 eV of their top, the valence bands have maxima at the zone-boundary point k = (0.5, 0.5, 0) (one valley), at the zone-boundary point k = (0, 0.5, 0.5) (one valley, 0.02 eV lower) and at the zone-boundary point k = (0.5, 0, 0) (one valley, 0.28 eV lower). Here k is in the reciprocal axes of the conventional cell. Valleys with a barrier of under 15 meV between them count as one. Where two bands cross, the interpolation can make the crossing look like a valley.", "The sums count the calculated bands' states within 1.2 eV of the band edges, with BoltzTraP2's limit on the Fermi function's argument (fd._FD_XMAX) set to 60. For the second set, our script finds the mean squared velocity at each energy in bins of 0.005 meV, on up to eight randomly shifted k-meshes.", "BoltzTraP2 interpolated the bands from 772 k-points that symmetry leaves distinct, and misses further points near the edges by about 1 meV. The crystal's lattice planes lie up to 8.6 Å apart, so each k-point near a band edge was put on a line of 16 across the zone, at right angles to those planes. As a check, the sums were repeated with lines of half as many, and with a Fourier series that is smoother from one line to the next, each time with other random shifts. That changes the given tables of Seebeck coefficients and conductivities by 3% or less, with a coefficient's size taken as at least 86 μV/K and at most 500.", "The highest power factor is sought among the dopings of 10¹⁷ to 10²¹ per cm³ that give the coefficient the carriers' own sign, and leave the Fermi level within 0.5 eV of the gap. At 300, 600 and 900 K it is still rising at one of those limits."]}, "run_times": {"this_property": ["r²SCAN+SOC single point with band energies, 3 runs (26 atoms, 32 k-points): from 26 s (bands at 53 k-points) to 66 s (bands at 120 k-points) on 16 vCPUs (AMD EPYC), summing to 2.3 min.", "r²SCAN+SOC single point with band energies, 3 runs (26 atoms, 32 k-points): from 2.8 min (bands at 190 k-points) to 8.2 min (bands at 191 k-points) on 16 vCPUs (Intel Xeon), summing to 16 min.", "BoltzTraP2, band interpolation and Boltzmann transport, 3 runs (26 atoms, 14 bands): from 72 s to 75 s (both of those: 772 irreducible k-points) on 4 vCPUs (Intel Xeon), summing to 3.7 min.", "BoltzTraP2, band interpolation and search for valleys (26 atoms, 14 bands, 207 irreducible k-points): 3 s on 4 vCPUs (AMD EPYC).", "Together these used 5.1 vCPU-hours."]}}